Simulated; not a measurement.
{"formula": "BaO", "space_group": "Fm-3m", "property": "effective masses", "method": {"name": "r²SCAN+rVV10 without spin–orbit coupling or phonons, as the bare bands' conductivity masses, averaged over each edge's carriers at 300 K", "program": "The DFT code and BoltzTraP2 26.3.1", "known_error": "In our tests against HSE06 with spin–orbit coupling, r²SCAN's mean masses were 8% off for the electrons of 12 semiconductors and 13% off for the holes of nine, which were mostly too light."}, "notes": ["The distance to the next band is the least at one k-point, among the states within 0.1 eV of the edge.", "The remaining notes are on the crystal's structure and ground state.", "The gap in r²SCAN+rVV10 is typically 20 to 30% too narrow, by our tests."], "caution": "The crystal's structure or ground state is in some doubt; see the notes after the results.", "structure": {"cell": {"a": 5.518}, "sites": [["Ba", "4a", 0, 0, 0], ["O", "4b", 0.5, 0.5, 0.5]], "relaxed_in": "r²SCAN+rVV10", "starting_structure": "a calculated one from the Alexandria database"}, "values": {"electron_mass_mₑ": 0.5, "electron_density_of_states_mass_mₑ": 1.2, "effective_density_of_conduction_states_at_300_K_per_cm3": 3.2e+19, "conduction_bottom_at": "X", "distance_to_the_next_conduction_band_eV": 4.25, "hole_mass_mₑ": 1.0, "hole_density_of_states_mass_mₑ": 3.7, "effective_density_of_valence_states_at_300_K_per_cm3": 1.8e+20, "valence_top_at": "X", "distance_to_the_next_valence_band_eV": 0.17}, "measured": ["Measured on BaO (phase not stated): electron mass 0.86 m_e (500 to 700 K, polaron, Hall mobility)."], "ground_state": {"method": "r²SCAN+rVV10", "program": "dft", "energy_above_hull_meV_per_atom": 0, "magnetic_order": "none"}, "notes_on_the_results": {"notes": ["The remaining notes are on the crystal's structure and ground state.", "The crystal's relaxation moved far from the starting structure.", "The crystal's relaxation began in space group P4_2/mnm with 8 atoms in the primitive cell, and ended within 0.03 Å of the higher symmetry of space group Fm-3m."]}, "run_times": {"this_property": ["r²SCAN+rVV10 single point with band energies, 6 runs (2 atoms, 6×6×6 k-mesh): from 3 s (bands at 251 k-points) to 8 s (bands at 320 k-points) on 4 vCPUs (AMD EPYC), summing to 29 s.", "BoltzTraP2, band interpolation and Boltzmann transport (2 atoms, 4 bands, 589 irreducible k-points): 72 s on 4 vCPUs (AMD EPYC).", "Together these used 6.7 vCPU-minutes."]}}